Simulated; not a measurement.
{"series": "A free film of polar orthorhombic (Pca2₁) HfO2 with (011) faces, 8 layers of cations thick, at -1.5% biaxial strain", "what_changes": "what cancels the polarisation's bound charge", "about": "These values are gathered from the members' own records, and the series may have further members that aren't given here. A pair of members is compared in the methods that have both. The methods disagree on it if two put it in opposite orders, each by more than any stated margin, and it's otherwise too close to tell if one is within that margin. Signs are counted likewise. A percentage is null where the mean size is within the margin. Agreement between methods doesn't show that they're right.", "quantities": [{"quantity": "the film's gap, in eV", "methods_and_checks": [{"for": ["nothing"], "about": "Single points, in VASP unless another code is named, on r²SCAN+rVV10 structures that the learned potential PET-MAD searched, at 0 K with static nuclei. One-shot HSE06 is HSE06's energy and levels on r²SCAN+rVV10's orbitals, without self-consistency. The crystals' ionisation energies in HSE06, one-shot or self-consistent, against 9 from photoemission on oxides and GaN: 7% off on average (our mark is 10%), and 3 are too large in size; the changes between them are 71% off (mark 50%), and 24 of 27 go the right way. This missed our marks. A search with twice the effort, from another seed, found a lower form, by over 0.02 J/m², in 0 of 40 bare films that keep their phase. The largest gain was 0.00 J/m², or 0% of their mean surface energy. The records give the forms so found, but a film with no such start may have missed as much. One-shot gaps are wider than self-consistent ones by 10% in TiO2, 32% in CeO2, and within 5% of them in our other compounds that had both."}, {"for": ["1 × (OH⁻ added on the polarisation's positive face and H⁺ added on its negative one)"], "about": "Single points, in VASP unless another code is named, on r²SCAN+rVV10 structures that the learned potential PET-MAD searched, at 0 K with static nuclei. One-shot HSE06 is HSE06's energy and levels on r²SCAN+rVV10's orbitals, without self-consistency. The crystals' ionisation energies in HSE06, one-shot or self-consistent, against 9 from photoemission on oxides and GaN: 7% off on average (our mark is 10%), and 3 are too large in size; the changes between them are 71% off (mark 50%), and 24 of 27 go the right way. This missed our marks. A search with twice the effort, from another seed, found a lower form, by over 0.02 J/m², in 3 of 34 films with an ending or moved ions that keep their phase. The largest gain was 0.09 J/m², or 8% of their mean surface energy. The records give the forms so found, but a film with no such start may have missed as much. With hydrogen on the faces, the levels depend on which of several nearly tied arrangements is lowest. In 33 of our first 94 watered films with several forms, those within 0.1 eV of each other differed by over 0.5 eV in the vacuum's step, and by up to 1.9 eV, or 30% of an ionisation energy. One-shot gaps are wider than self-consistent ones by 10% in TiO2, 32% in CeO2, and within 5% of them in our other compounds that had both."}], "members": [{"member": "nothing", "note": "A film that we count as having left this phase is 0.59 J/m² lower in r²SCAN+rVV10. Its faces have over 11 μC/cm² of uncancelled charge. Any faces with which it leaves its phase are passed over, so its faces needn't be those that it has at other thicknesses.", "r²SCAN+rVV10": 2.52, "one-shot HSE06": 3.49, "HSE06": 3.25}, {"member": "1 × (OH⁻ added on the polarisation's positive face and H⁺ added on its negative one)", "note": "The bare film that its change counts from is only metastable, 0.59 J/m² over one that has left the phase, in r²SCAN+rVV10.", "r²SCAN+rVV10": 4.27, "one-shot HSE06": 5.42, "HSE06": 5.18}], "agreement": {"margin": 0.05, "all methods": {"on_each_member's_sign": {"agree": 2, "disagree": 0}, "on_each_pair's_order": {"agree": 1, "disagree": 0}}, "one-shot HSE06 against r²SCAN+rVV10": {"on_each_member's_sign": {"agree": 2, "disagree": 0}, "on_each_pair's_order": {"agree": 1, "disagree": 0}, "mean_difference": 1.06, "mean_absolute_difference_as_percent_of_the_mean_size": 31.2, "mean_absolute_difference_in_changes_between_members_as_percent_of_their_mean_size": 10.3}, "HSE06 against r²SCAN+rVV10": {"on_each_member's_sign": {"agree": 2, "disagree": 0}, "on_each_pair's_order": {"agree": 1, "disagree": 0}, "mean_difference": 0.82, "mean_absolute_difference_as_percent_of_the_mean_size": 24.2, "mean_absolute_difference_in_changes_between_members_as_percent_of_their_mean_size": 10.3}}}, {"quantity": "the vacuum's level beside the polarisation's negative face, over that beside its positive one, in eV", "methods_and_checks": [{"for": ["nothing"], "about": "Single points, in VASP unless another code is named, on r²SCAN+rVV10 structures that the learned potential PET-MAD searched, at 0 K with static nuclei. One-shot HSE06 is HSE06's energy and levels on r²SCAN+rVV10's orbitals, without self-consistency. It hasn't been checked against measurements. A search with twice the effort, from another seed, found a lower form, by over 0.02 J/m², in 0 of 40 bare films that keep their phase. The largest gain was 0.00 J/m², or 0% of their mean surface energy. The records give the forms so found, but a film with no such start may have missed as much."}, {"for": ["1 × (OH⁻ added on the polarisation's positive face and H⁺ added on its negative one)"], "about": "Single points, in VASP unless another code is named, on r²SCAN+rVV10 structures that the learned potential PET-MAD searched, at 0 K with static nuclei. One-shot HSE06 is HSE06's energy and levels on r²SCAN+rVV10's orbitals, without self-consistency. It hasn't been checked against measurements. A search with twice the effort, from another seed, found a lower form, by over 0.02 J/m², in 3 of 34 films with an ending or moved ions that keep their phase. The largest gain was 0.09 J/m², or 8% of their mean surface energy. The records give the forms so found, but a film with no such start may have missed as much. With hydrogen on the faces, the levels depend on which of several nearly tied arrangements is lowest. In 33 of our first 94 watered films with several forms, those within 0.1 eV of each other differed by over 0.5 eV in the vacuum's step, and by up to 1.9 eV, or 30% of an ionisation energy."}], "members": [{"member": "nothing", "note": "A film that we count as having left this phase is 0.59 J/m² lower in r²SCAN+rVV10. Its faces have over 11 μC/cm² of uncancelled charge. Any faces with which it leaves its phase are passed over, so its faces needn't be those that it has at other thicknesses.", "r²SCAN+rVV10": 2.22, "r²SCAN": 2.22, "PBEsol": 2.0, "LDA": 1.98}, {"member": "1 × (OH⁻ added on the polarisation's positive face and H⁺ added on its negative one)", "note": "The bare film that its change counts from is only metastable, 0.59 J/m² over one that has left the phase, in r²SCAN+rVV10.", "r²SCAN+rVV10": -0.95, "r²SCAN": -0.97, "PBEsol": -0.83, "LDA": -0.76}], "agreement": {"margin": 0.05, "all methods": {"on_each_member's_sign": {"agree": 2, "disagree": 0}, "on_each_pair's_order": {"agree": 1, "disagree": 0}}, "r²SCAN against r²SCAN+rVV10": {"on_each_member's_sign": {"agree": 2, "disagree": 0}, "on_each_pair's_order": {"agree": 1, "disagree": 0}, "mean_difference": -0.01, "mean_absolute_difference_as_percent_of_the_mean_size": 0.6, "mean_absolute_difference_in_changes_between_members_as_percent_of_their_mean_size": 0.6}, "PBEsol against r²SCAN+rVV10": {"on_each_member's_sign": {"agree": 2, "disagree": 0}, "on_each_pair's_order": {"agree": 1, "disagree": 0}, "mean_difference": -0.05, "mean_absolute_difference_as_percent_of_the_mean_size": 10.7, "mean_absolute_difference_in_changes_between_members_as_percent_of_their_mean_size": 10.7}, "LDA against r²SCAN+rVV10": {"on_each_member's_sign": {"agree": 2, "disagree": 0}, "on_each_pair's_order": {"agree": 1, "disagree": 0}, "mean_difference": -0.025, "mean_absolute_difference_as_percent_of_the_mean_size": 13.6, "mean_absolute_difference_in_changes_between_members_as_percent_of_their_mean_size": 13.6}}}, {"quantity": "the polar shift in the film's middle, as a percentage of the crystal's", "methods_and_checks": [{"for": ["nothing"], "about": "Single points, in VASP unless another code is named, on r²SCAN+rVV10 structures that the learned potential PET-MAD searched, at 0 K with static nuclei. One-shot HSE06 is HSE06's energy and levels on r²SCAN+rVV10's orbitals, without self-consistency. It hasn't been checked against measurements. A search with twice the effort, from another seed, found a lower form, by over 0.02 J/m², in 0 of 40 bare films that keep their phase. The largest gain was 0.00 J/m², or 0% of their mean surface energy. The records give the forms so found, but a film with no such start may have missed as much."}, {"for": ["1 × (OH⁻ added on the polarisation's positive face and H⁺ added on its negative one)"], "about": "Single points, in VASP unless another code is named, on r²SCAN+rVV10 structures that the learned potential PET-MAD searched, at 0 K with static nuclei. One-shot HSE06 is HSE06's energy and levels on r²SCAN+rVV10's orbitals, without self-consistency. It hasn't been checked against measurements. A search with twice the effort, from another seed, found a lower form, by over 0.02 J/m², in 3 of 34 films with an ending or moved ions that keep their phase. The largest gain was 0.09 J/m², or 8% of their mean surface energy. The records give the forms so found, but a film with no such start may have missed as much. With hydrogen on the faces, the levels depend on which of several nearly tied arrangements is lowest. In 33 of our first 94 watered films with several forms, those within 0.1 eV of each other differed by over 0.5 eV in the vacuum's step, and by up to 1.9 eV, or 30% of an ionisation energy."}], "members": [{"member": "nothing", "note": "A film that we count as having left this phase is 0.59 J/m² lower in r²SCAN+rVV10. Its faces have over 11 μC/cm² of uncancelled charge. Any faces with which it leaves its phase are passed over, so its faces needn't be those that it has at other thicknesses.", "r²SCAN+rVV10": 67.0}, {"member": "1 × (OH⁻ added on the polarisation's positive face and H⁺ added on its negative one)", "note": "The bare film that its change counts from is only metastable, 0.59 J/m² over one that has left the phase, in r²SCAN+rVV10.", "r²SCAN+rVV10": 104.0}]}]}